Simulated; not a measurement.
{"formula": "Ca2LaScS4", "space_group": "P2/m", "property": "optical response and colour of a metal", "method": {"name": "r²SCAN", "program": "dft", "known_error": "In our tests on 21 metals, its reflectance near 633 nm missed the measured one by 4 percentage points in the median, but by 19 to 28 in copper, TiN and AuAl₂, and in an earlier test by 38 in VN."}, "notes": ["The spectrum is that of independent particles, without local fields or spin–orbit coupling. The free electrons' damping isn't calculated, but taken as 0.1 eV. The transitions between bands are smeared by 0.1 eV, and their lifetimes, which would smooth peaks and dips, are left out.", "A reflectance is a flat surface's at normal incidence, and the colour is that of its mirror reflection in daylight. They and ε are means over polarisations. The film is free-standing and has that mean ε, and the sunlight is AM1.5G. The sphere is far smaller than the wavelength, and a value for a range is a mean over photon energy. The dip is the lowest clear local minimum from 390 to 750 nm, and its place is only rough.", "r²SCAN misplaces the f levels of La, so the transitions from or to them are unreliable.", "The lowest plasmon is taken as the first energy at which ε₁ rises through zero with an ε₂ under 2, or under 5 if that zero is sharp. The strongest peak of energy loss can lie far higher."], "values": {"unscreened_plasma_energy_of_free_electrons_eV": 3.89, "least_unscreened_plasma_energy_over_polarisations_eV": 3.22, "polarisation_of_plasmon_and_onset": "in the direction in which the crystal conducts best", "lowest_plasmon_eV": 1.95, "interband_onset_eV": null, "width_of_clear_window_above_plasmon_eV": 0.0, "reflectance_percent": {"450 nm": 8, "550 nm": 10, "633 nm": 12, "650 nm": 15}, "permittivity_at_633_nm": {"ε1": 0.64, "ε2": 1.6}, "dip_in_reflectance": {"wavelength_nm": 450, "reflectance_percent": 8}, "interband_ε2": {"0.5 eV": 3.0, "0.75 eV": 2.3, "1 eV": 6.1, "1.25 eV": 3.9, "1.5 eV": 2.3, "2 eV": 1.5, "3 eV": 0.72, "5 eV": 5.0}, "colour_CIELAB": {"L*": 38, "a*": 2, "b*": 5, "C*": 6}, "sunlight_absorbed_by_an_opaque_piece_percent": 59, "daylight_through_a_10_nm_film_percent": 83, "width_of_hyperbolic_range_eV": 0.0, "absorption_of_a_small_sphere_in_water_um2_per_um3": {"400 to 700 nm": 13, "700 to 1350 nm": 31}, "mean_interband_ε2_from_800_to_2500_nm": 3.5}, "structure": {"cell": {"a": 6.865, "b": 3.956, "c": 6.946, "beta": 109.07}, "sites": [["Ca", "1a", 0, 0, 0], ["Ca", "1e", 0.5, 0.5, 0], ["La", "1f", 0, 0.5, 0.5], ["Sc", "1g", 0.5, 0, 0.5], ["S", "2m", 0.2676, 0, 0.7525], ["S", "2n", 0.2688, 0.5, 0.2596]], "relaxed_in": "r²SCAN", "starting_structure": "a calculated one from the Alexandria database"}, "ground_state": {"method": "r²SCAN", "program": "dft", "energy_above_hull_meV_per_atom": 98, "magnetic_order": "none"}, "notes_on_the_results": {"notes": ["The free electrons' plasma energy is 3.89 eV (4.2 at 3° from a, 4.1 along b and 3.2 nearly perpendicular to the ab plane). The plasmon is given for light polarised in the direction in which the crystal conducts best. With the transitions between bands, the lowest plasmon lies at 1.95 eV, where that polarisation's ε₁ rises through zero and ε₂, with the free electrons' part, is 1.8.", "Up to 8 eV, the mean ε₂ of the transitions between bands has a local peak of 6.2 at 1.0 eV. For light polarised in the direction in which the crystal conducts best, the ε₂ of the transitions between bands is already over 1 at 0.3 eV, the lowest energy that is looked at, so no onset is given. But it falls under 1 higher up. Counting only energies below 5 eV, it stays there longest from 2.43 eV, and that stretch ends at 3.61 eV. It is over 1 at the plasmon, so no clear window, in which it would stay under 1, opens there.", "At 633 nm, by axis, ε is 0.02 + 1.8i at 8° from a, 0.83 + 1.3i along b and 1.1 + 1.9i nearly perpendicular to the ab plane. Depending on the polarisation, the reflectance runs from 8 to 18%, a contrast of 11 points by the unrounded values.", "Between 0.5 and 5 eV, a small sphere of it in water absorbs with its most prominent peak at 1.50 eV, where its cross-section for each volume is 67 μm² per μm³ and ε is −3.2 + 1.6i for the polarisation that absorbs most. The sphere's plasmon needs ε₁ near −3.5 and a small ε₂.", "From 7.62 eV to 7.81 eV, ε₁ is negative for one polarisation and positive for another, and that is the widest of several such stretches. But to count as hyperbolic it has to be larger in size than ε₂ in both, and no such range is 0.05 eV wide. Within that stretch it comes nearest at 7.72 eV, where ε is −0.34 + 7.0i at 17° from a and 1.6 + 6.3i along b."]}, "run_times": {"this_property": ["r²SCAN single point with independent-particle optics (8 atoms, 336 k-points, 168-point k-mesh for the optics, 112 bands, k·p interpolation between the k-points): 4.7 min on 4 vCPUs (Intel Xeon)."]}}